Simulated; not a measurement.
{"material": "amorphous Hf₄₀Zr₄₀Y₂₀ oxynitride with 19% N", "family": "amorphous high-κ oxides", "design": {"base": "Y", "second": "Hf", "second_percent": 40, "third": "Zr", "third_percent": 40, "fourth": null, "fourth_percent": 0, "nitrogen": 19}, "nominal_atomic_percent": {"Hf": 14.62, "N": 12.05, "O": 51.39, "Y": 7.31, "Zr": 14.62}, "method": "One cell of this glass, which learned potentials quenched from the melt and DFT then relaxed. One cell's values scatter about the glass's. Springs kept the hot anions from pairing. So fast a quench leaves more disorder than a real glass has, and the composition may really crystallise or unmix. VASP then calculated the cells in r²SCAN+rVV10 at one k-point, without spin. A cell counts as relaxed if no force is over 0.15 eV/Å. A learned potential proposes how the ions follow a strain or a field, and directions in which it slides are pinned. That can leave one cell's modulus a fifth too high. The moduli are Voigt's averages, an upper bound. Neighbours are counted within 1.32 times the cation's usual distance to its three nearest anions, and their means are over the cations. The mean bond length averages each kind of bond's median. The formation energy is from the elements' crystals and molecules, whose runs had their own cutoff and k-meshes, with no correction. The electrons' responses are plain r²SCAN's. The spectrum is of independent electrons on a finer mesh, with the empty bands raised by HSE06's shift. Tauc's line is fitted where α is 30,000 to 200,000 per cm, and no gap is given where it ends well below the cells' lowest transitions. The index is at 633 nm, from ε∞ in a finite field, with that spectrum's dispersion.", "check_against_measurements": {"summary": "Against measurements on dense films and bulk glasses of oxides and oxynitrides, this method's mean error, and its root-mean-square error in a change, were: density 1% low and 5% (45 cases); Young's modulus 18% low and 21% (29 cases); index 1% high and 3% (34 cases); dielectric constant κ 3% low and 37% (76 cases); Tauc gap 13% low and 23% (31 cases, and 1 with no value). Over amorphous materials of all sorts, they were 1% high and 2% for 50 bond lengths, and 1% high and 13% for 53 coordination numbers. No formation energy or thermal conductivity was compared.", "properties": {"density": {"bar": "met", "least_change_taken_as_resolved": "12%"}, "Young's modulus": {"bar": "missed, with an error in a change of 21% (23% among films), against a bar of 11% and 64% for predicting no change", "least_change_taken_as_resolved": "26%"}, "refractive index": {"bar": "missed, with an error in a change of 4.1% among films, against a bar of 3.5% and 19% for predicting no change", "least_change_taken_as_resolved": "7%"}, "dielectric constant κ": {"bar": "missed, with an error in a change of 37% (45% among films), against a bar of 15% and 90% for predicting no change", "least_change_taken_as_resolved": "57%"}, "Tauc gap": {"bar": "missed, with an error in a change of 23%, against a bar of 9% and 39% for predicting no change", "least_change_taken_as_resolved": "26%"}, "mean bond length": {"bar": "missed, with an error in a change of 2.7% among films, against a bar of 2% and 22% for predicting no change", "least_change_taken_as_resolved": "4%"}, "mean coordination number": {"bar": "missed, with an error in a change of 13% (15% among films), against a bar of 10% and 69% for predicting no change", "least_change_taken_as_resolved": "17%"}}}, "known_limit": "In the comparison with measurements, five of nine films with much La or Zr had a calculated κ of 1.6 to 1.8 times the measured one, though two of LaLuO₃ had a third too little. So a rise in κ that comes from adding either may not be real.", "atoms_in_the_cell": {"Hf": 16, "N": 13, "O": 53, "Y": 7, "Zr": 15}, "density_g_per_cm3": 7.288, "youngs_modulus_gpa": 118.566, "mean_coordination": 6.316, "mean_bond_length_angstrom": 2.169, "formation_energy_ev_per_atom": -3.298, "static_dielectric_constant": 23.508, "refractive_index": 2.27, "tauc_gap_ev": 3.891, "bulk_modulus_gpa": 100.805, "shear_modulus_gpa": 45.464, "electronic_dielectric_constant": 4.917, "hse06_gap_between_levels_at_gamma_ev": 3.725, "failures": [], "structure_from_the_learned_potential": {"cubic_cell_side_angstrom": 11.041, "positions_angstrom": {"Hf": [[5.115, 6.994, 4.339], [8.011, 9.425, 4.242], [10.337, 0.086, 9.879], [1.697, 10.431, 7.592], [6.652, 3.924, 2.474], [9.15, 3.809, 5.286], [8.357, 6.452, 3.275], [7.425, 2.54, 8.381], [5.695, 9.38, 1.862], [0.915, 1.162, 1.626], [4.241, 0.402, 9.98], [3.727, 5.806, 1.337], [10.848, 4.526, 8.322], [1.031, 1.954, 4.614], [0.035, 4.248, 2.248], [1.922, 7.222, 3.58]], "N": [[1.869, 8.992, 2.468], [0.851, 6.302, 8.7], [0.113, 7.846, 11.028], [4.516, 10.834, 2.724], [7.146, 10.655, 5.594], [10.013, 9.711, 4.849], [9.547, 4.859, 3.531], [2.67, 1.716, 3.29], [6.53, 5.542, 3.829], [4.134, 2.419, 10.458], [10.62, 4.656, 0.125], [7.332, 10.802, 2.798], [8.028, 3.146, 1.198]], "O": [[10.45, 4.736, 6.452], [4.428, 0.053, 5.438], [7.895, 2.421, 6.506], [1.419, 6.792, 5.477], [2.369, 2.981, 5.813], [9.174, 9.282, 9.554], [3.364, 9.089, 7.762], [2.811, 0.845, 8.572], [9.137, 3.511, 8.921], [3.501, 5.93, 3.449], [0.034, 10.427, 0.945], [5.638, 0.233, 8.486], [10.934, 7.459, 3.574], [1.841, 2.99, 1.204], [2.628, 0.495, 0.524], [5.438, 3.233, 7.623], [1.897, 0.349, 5.824], [10.842, 0.206, 7.882], [5.295, 5.645, 0.047], [7.724, 4.967, 6.479], [6.782, 8.82, 0.167], [10.708, 2.311, 2.659], [1.29, 4.002, 3.856], [4.69, 7.562, 1.846], [8.684, 0.167, 0.024], [4.368, 5.183, 5.602], [4.416, 3.964, 2.21], [8.495, 7.465, 5.061], [5.883, 1.995, 2.343], [1.577, 5.851, 1.891], [6.741, 3.828, 9.8], [8.343, 0.725, 8.632], [5.765, 7.542, 6.152], [2.862, 7.306, 11.012], [1.346, 3.38, 8.489], [2.848, 4.729, 10.573], [4.429, 6.111, 8.539], [6.48, 8.671, 8.582], [4.882, 2.616, 4.886], [3.461, 8.418, 4.583], [0.811, 0.091, 3.447], [8.911, 8.422, 2.401], [8.39, 6.335, 9.603], [1.025, 9.839, 9.56], [0.278, 1.623, 10.636], [9.545, 7.638, 7.393], [10.211, 2.08, 5.378], [6.075, 0.356, 0.066], [0.836, 8.656, 7.12], [6.388, 8.37, 3.508], [7.974, 5.949, 1.31], [4.062, 9.573, 10.83], [7.32, 3.039, 4.199]], "Y": [[2.688, 6.991, 7.257], [8.785, 7.784, 0.257], [7.564, 6.912, 7.495], [9.165, 0.472, 6.433], [5.374, 9.599, 6.802], [4.987, 7.673, 10.105], [3.826, 1.795, 6.754]], "Zr": [[7.235, 10.275, 9.667], [3.922, 1.844, 1.716], [2.904, 10.462, 3.925], [1.936, 9.154, 0.374], [7.556, 1.159, 1.295], [5.989, 0.788, 4.187], [10.852, 8.117, 8.882], [1.071, 6.058, 10.817], [2.053, 2.732, 10.239], [10.539, 7.837, 5.625], [10.8, 9.39, 2.806], [8.54, 4.563, 10.799], [4.788, 4.358, 9.581], [3.282, 3.929, 4.199], [6.104, 4.116, 5.684]]}}, "structure_relaxed_by_dft": {"cubic_cell_side_angstrom": 11.022, "positions_angstrom": {"Hf": [[5.086, 7.01, 4.25], [7.975, 9.388, 4.248], [10.319, 0.08, 9.883], [1.687, 10.369, 7.61], [6.681, 3.924, 2.468], [9.104, 3.832, 5.291], [8.312, 6.453, 3.225], [7.384, 2.523, 8.365], [5.648, 9.377, 1.79], [0.939, 1.161, 1.624], [4.199, 0.386, 9.987], [3.737, 5.809, 1.319], [10.662, 4.684, 8.34], [1.021, 1.927, 4.619], [0.049, 4.237, 2.256], [1.908, 7.178, 3.554]], "N": [[1.858, 8.978, 2.489], [0.891, 6.34, 8.686], [0.127, 7.834, 0.053], [4.516, 10.825, 2.749], [7.122, 10.621, 5.605], [9.992, 9.677, 4.788], [9.474, 4.833, 3.49], [2.675, 1.738, 3.298], [6.495, 5.527, 3.814], [4.124, 2.412, 10.438], [10.682, 4.579, 0.141], [7.303, 10.748, 2.815], [8.069, 3.1, 1.196]], "O": [[10.263, 5.004, 6.458], [4.405, 0.035, 5.455], [7.892, 2.395, 6.51], [1.385, 6.727, 5.434], [2.358, 2.971, 5.814], [9.159, 9.275, 9.625], [3.406, 9.045, 7.871], [2.771, 0.846, 8.583], [9.128, 3.412, 8.943], [3.483, 5.883, 3.432], [0.014, 10.432, 0.945], [5.622, 0.199, 8.514], [10.907, 7.426, 3.524], [1.875, 2.979, 1.21], [2.645, 0.447, 0.558], [5.399, 3.205, 7.636], [1.879, 0.328, 5.841], [10.824, 0.156, 7.881], [5.28, 5.728, 0.003], [7.645, 4.915, 6.543], [6.763, 8.732, 0.142], [10.731, 2.296, 2.698], [1.265, 4.01, 3.889], [4.607, 7.564, 1.971], [8.645, 0.196, 0.013], [4.324, 5.204, 5.598], [4.451, 3.968, 2.174], [8.493, 7.377, 5.049], [5.899, 2.005, 2.369], [1.582, 5.817, 1.879], [6.778, 3.946, 9.731], [8.314, 0.695, 8.609], [5.816, 7.568, 6.06], [2.863, 7.299, 11.008], [1.188, 3.484, 8.504], [2.862, 4.736, 10.552], [4.382, 6.068, 8.476], [6.529, 8.605, 8.539], [4.871, 2.598, 4.913], [3.416, 8.379, 4.634], [0.836, 0.09, 3.445], [8.896, 8.384, 2.352], [9.019, 6.281, 9.376], [1.012, 9.794, 9.556], [0.302, 1.615, 10.632], [9.444, 8.039, 7.307], [10.218, 2.157, 5.447], [6.024, 0.285, 0.142], [0.883, 8.594, 7.091], [6.434, 8.298, 3.407], [7.945, 5.894, 1.227], [4.101, 9.538, 10.904], [7.315, 3.069, 4.218]], "Y": [[2.674, 6.959, 7.189], [8.811, 7.73, 0.235], [7.628, 6.959, 7.313], [9.165, 0.462, 6.434], [5.365, 9.564, 6.804], [4.9, 7.682, 9.951], [3.793, 1.771, 6.76]], "Zr": [[7.224, 10.232, 9.667], [3.931, 1.872, 1.698], [2.89, 10.43, 3.933], [1.931, 9.14, 0.405], [7.534, 1.118, 1.324], [5.952, 0.775, 4.2], [10.781, 8.076, 8.857], [1.085, 6.058, 10.789], [1.986, 2.798, 10.191], [10.533, 7.781, 5.6], [10.761, 9.364, 2.784], [8.605, 4.46, 10.805], [4.793, 4.36, 9.551], [3.252, 3.909, 4.191], [6.042, 4.133, 5.68]]}}, "run_times": ["melt and quench on the learned potential PET-MAD-S 1.6 (with VASP's single points, to correct its pressure), 6 runs (96 to 104 atoms): 4,488 to 13,851 s each on 4 vCPUs (AMD EPYC).", "r²SCAN+rVV10 relaxation in VASP, 6 runs (96 to 104 atoms): 276 to 2,004 s each on 16 vCPUs (AMD EPYC, Intel Xeon).", "r²SCAN response to a field in VASP, 4 runs (96 to 104 atoms): 943 to 3,482 s each on 16 vCPUs (AMD EPYC, Intel Xeon).", "r²SCAN+rVV10 force constants in VASP, 4 runs (96 to 104 atoms): 261 to 877 s each on 16 vCPUs (AMD EPYC, Intel Xeon).", "r²SCAN+rVV10 elastic constants in VASP, 6 runs (96 to 104 atoms): 711 to 1,270 s each on 16 vCPUs (AMD EPYC).", "HSE06 levels in VASP, 4 runs (96 to 104 atoms): 236 to 328 s each on 16 vCPUs (AMD EPYC).", "r²SCAN optical spectrum in VASP, 4 runs (96 to 104 atoms): 529 to 866 s each on 16 vCPUs (AMD EPYC, Intel Xeon)."]}